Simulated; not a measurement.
{"formula": "Tl3In3CrCl8", "space_group": "C2/m", "property": "relaxed structure and formation energy", "method": {"name": "r²SCAN+U+rVV10 (U = 1 eV on Cr)", "program": "our DFT code", "known_error": "On oxides and halides with a U in our tests, it missed measured formation enthalpies by 0.03 eV per atom and volumes by 2% on average. Its competing phases and elements may have used any of our builds. Put on one zero, their energies agreed within 0.13 meV per atom in nine of ten, but about one magnetic run in fifty ended in another state."}, "notes": ["A learned potential took the relaxation's first steps, and DFT finished it. No distortion of lower symmetry was looked for, except any that an order of spins or orbitals brings, so the crystal may be unstable against one.", "The values with spin–orbit coupling rest on a further run, with no atom moved and the spins started along c. All the others leave it out. In our tests on six compounds, our DFT code and VASP differed by 0.01 eV per atom on average in the coupling's effect on the formation energy.", "The hull is built from a list of measured and predicted phases of these elements, in the same method. Most of those were relaxed by a learned potential and then loosely by DFT, which in a few left the potential's cell as it was.", "The energies of the metals with a U, and of O₂, F₂ and Cl₂, each have a shift that is fitted to measured formation enthalpies.", "A label such as Tl1 counts that element's sites, in the structure's order.", "The formation energy is relative to hcp Tl, fcc In, Cr's fitted energy and Cl₂'s fitted energy.", "Our list of phases has no other structure of this formula, so none was compared.", "Its gap is called direct or indirect in the zone of the magnetic cell, which is twice as large as the crystal's primitive cell and folds its bands.", "In our tests on five chlorides and bromides, the gap in r²SCAN with a U was up to 1.5 eV too narrow.", "r²SCAN+U+rVV10 can choose the wrong magnetic order, or give one to a crystal that really has none.", "With a U, an order of the d orbitals can distort a crystal far more than it really does."], "caution": "Some of these results are doubtful; see the notes after them.", "values": {"formation_energy_eV_per_atom": -1.039, "energy_above_hull_meV_per_atom": 93, "band_gap_eV": 1.57, "gap_is_direct": false, "least_direct_gap_eV": 1.58, "density_g_per_cm3": 4.39, "volume_Å3_per_atom": 32.62, "magnetic_order": "antiferromagnetic", "kind_of_order_is_decided_in_this_method": false, "net_moment_μB_per_formula_unit": 0.0, "formation_energy_with_spin_orbit_eV_per_atom": -1.0, "band_gap_with_spin_orbit_eV": 1.55, "dimensions_of_bonding": 3, "is_polar": false, "nearest_neighbours_Å": {"Cr–Cl": 2.44, "In–Cl": 3.11, "Tl–Cl": 3.13}, "neighbours": {"Tl1 and Tl2": "6 Cl at 3.13 to 3.21 Å", "In1 and In2": "6 Cl at 3.11 to 3.21 Å", "Cr": "6 Cl (4 at 2.44 and 2 at 2.86 Å) [CrCl₆ octahedron, uneven bonds]", "Cl1": "1 Cr at 2.86 Å, 2 In at 3.12 Å and 2 Tl at 3.15 Å", "Cl2": "3 In (2 at 3.11 and 1 at 3.12 Å) and 3 Tl (2 at 3.13 and 1 at 3.15 Å)", "Cl3": "1 Cr at 2.44 Å, 2 In at 3.19 and 3.21 Å and 2 Tl at 3.20 and 3.21 Å"}, "lowest_mixture_of_other_formulas": [{"formula": "Tl3InCl6", "space_group": "P4_2/m", "share_of_atoms": 0.444, "formation_energy_eV_per_atom": -1.291, "structure_is_by_analogy": true}, {"formula": "TlCrCl3", "space_group": "Pnma", "share_of_atoms": 0.333, "formation_energy_eV_per_atom": -1.292, "structure_is_by_analogy": true}, {"formula": "In7Cl9", "space_group": "Pa-3", "share_of_atoms": 0.118, "formation_energy_eV_per_atom": -1.074, "structure_is_from": "the Materials Project"}, {"formula": "In", "share_of_atoms": 0.104}], "energy_above_that_mixture_meV_per_atom": 93}, "structure": {"cell": {"a": 15.334, "b": 8.822, "c": 8.841, "beta": 125.1}, "sites": [["Tl", "2a", 0, 0, 0], ["Tl", "4f", 0.25, 0.25, 0.5], ["In", "2d", 0, 0.5, 0.5], ["In", "4e", 0.25, 0.25, 0], ["Cr", "2c", 0, 0, 0.5], ["Cl", "4i", 0.2282, 0, 0.7311], ["Cl", "4i", 0.2511, 0, 0.2494], ["Cl", "8j", 0.0001, 0.1957, 0.6947]], "relaxed_in": "r²SCAN+U+rVV10 (U = 1 eV on Cr)", "before_relaxation": {"source": "a calculated one from the Alexandria database", "space_group": "R-3m", "cell": {"a": 8.981, "c": 22.095}, "sites": [["Tl", "9d", 0.5, 0, 0.5], ["In", "9e", 0.5, 0, 0], ["Cr", "3a", 0, 0, 0], ["Cl", "6c", 0, 0, 0.2511], ["Cl", "18h", 0.1338, 0.8662, 0.0661]]}}, "notes_on_the_results": {"notes": ["The crystal's relaxation began in space group R-3m with 15 atoms in the primitive cell, and didn't keep that symmetry.", "Through its 6 Cl, each Tl shares edges with 4 Tl, 4 In and 2 Cr, and corners with 6 In. Through its 6 Cl, each In shares edges with 4 Tl, 4 In and 2 Cr, and corners with 6 Tl. Through its 6 Cl, Cr shares edges with 6 Tl and 6 In.", "The magnetic order is undecided, since the lowest states are too close to rank with confidence. The spins lie 8.8 Å or more apart and hardly couple, so they would be paramagnetic at all but the lowest temperatures.", "The gap depends on the order: in r²SCAN+U+rVV10 and on the same k-points, another state, with a net moment of 4.0 μB per formula unit, has a gap that is 0.16 eV narrower.", "Occupations of the d shells' natural orbitals, out of 1 for each spin, with U = 1 eV on Cr: Cr, majority 0.99 × 3, 0.98, 0.26 and minority 0.16, 0.08, 0.05, 0.03 × 2.", "The electrons with a U may settle in several states, and this is the lowest that a search found in this cell. The orbitals with a U have less symmetry than the starting structure, and the atoms were free to follow."]}, "run_times": {"relaxation_and_ground_state": ["The learned potential PET-OMat, first guess at the structure, which DFT may not use (15 atoms): 9 s on 4 vCPUs (Intel Xeon).", "Our DFT code, r²SCAN+U+rVV10 single point (15 atoms, 3×3×3 k-mesh, spin-polarised): 83 s on 4 vCPUs (Intel Xeon).", "Our DFT code, r²SCAN+U+rVV10 search for the lowest filling of the orbitals, 2 runs (15 atoms, spin-polarised, light settings): 2.4 min (6 k-points) and 8.1 min (9 k-points) on 4 vCPUs (Intel Xeon).", "Our DFT code, r²SCAN+U+rVV10 search for the lowest filling of the orbitals (30 atoms, 4 k-points, spin-polarised, light settings): 28 s on 16 vCPUs (Intel Xeon).", "Our DFT code, r²SCAN+U+rVV10 single point, 8 runs (15 atoms, spin-polarised): from 19 s (16 k-points, light settings) to 48 s (3×3×3 k-mesh) on 4 vCPUs (Intel Xeon), summing to 4.8 min.", "Our DFT code, r²SCAN+U+rVV10 single point, 10 runs (spin-polarised): from 5 s (30 atoms, 9 k-points, light settings) to 20 s (30 atoms, 8 k-points, light settings) on 16 vCPUs, summing to 2.2 min.", "Our DFT code, r²SCAN+U+rVV10 relaxation, 6 runs (spin-polarised): from 9 s (15 atoms, 72 k-points, 2 steps) to 2.3 min (30 atoms, 54 k-points, 2 steps) on 16 vCPUs, summing to 3.8 min.", "Our DFT code, r²SCAN+U+rVV10 single point with band energies, 3 runs (30 atoms, spin-polarised): from 37 s (8 k-points, bands at 11 k-points) to 3.8 min (54 k-points, bands at 68 k-points) on 16 vCPUs (Intel Xeon), summing to 7.7 min.", "Our DFT code, r²SCAN+U+rVV10+SOC single point with band energies (30 atoms, 8 k-points, bands at 11 k-points): 3.0 min on 16 vCPUs (AMD EPYC).", "Together these used 5.7 vCPU-hours."]}}